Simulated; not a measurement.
{"what": "The passage of one Hf atom through monolayer 1H-MoTe₂ with O in place of one Te of the upper face.", "series": ["Metals through monolayer 1H-MoTe₂ with O in place of one Te of the upper face (the metal changes)", "Hf through openings in monolayer 1H-MoTe₂ (the opening changes)", "Hf through sheets with O in place of one chalcogen of the upper face (the sheet changes)"], "method": "Plane-wave PAW DFT in our DFT code, with a smooth cutoff about 540 eV, Gaussian smearing of 0.01 eV, a dipole correction and a search for lower electronic states at each minimum and top. Structures, and every value that names no other method, are from r²SCAN+rVV10 on Γ alone, at its own lattice constant. The values of HSE06+rVV10, rev-vdW-DF2, RPBE are single points at those structures, and not their own minima or saddles. HSE06's rVV10 has our DFT code's own fitted damping. RPBE has no dispersion. Each value under energies includes the change that r²SCAN+rVV10 gave on a Γ-centred 3×3 k-mesh. The periodic cell is neutral, with one guest, and the sheet free-standing, with no substrate, metal film or field. Energies are static, with no zero-point or thermal terms, and with collinear spin and no spin–orbit coupling.", "search": "The learned potential PET-MAD-S 1.6 proposed the structures: it dropped the atom on up to ten spots of each face (or of one, where they're alike) and put it at 16 random places in the sheet, all within 2.6 Å of the defect's middle, and relaxed 14 ways through, of which 1 had its minima relaxed in DFT. The minima and tops given here were then relaxed in r²SCAN+rVV10, with every atom free and the cell fixed, the tops by a climbing elastic band. The atom was also dropped into the widest channel in r²SCAN+rVV10 itself. The path is the lowest over all those hops, which may be joined through copies by symmetry. Hops that looked far lower than the highest weren't climbed. No path was tried on which the atom stays behind in place of one of the sheet's, so a lower route may exist.", "lab_check": "The barriers are unchecked, as we found no measured one for a metal's passage through a known opening. Against related measurements, mostly on supported sheets or bulk crystals, r²SCAN+rVV10 missed two of our marks. Taking a top under the free atom's energy plus 0.3 eV as passable, it gave 4 of 5 reported outcomes (3 of them inferred with DFT's help), but not the only one that was blocked, Au at bilayer silica. For K on graphene it gave a binding 46% (0.46 eV) stronger, and a height just over 7% lower, than those on graphite, against marks of 25% and 7%. It met our marks on 6 bond lengths in graphene's holes (1.2% off on average; 4 are EXAFS fits of N-doped carbon powders) and on adatoms' sites and magnetism (5 of 6 right, but not Co's site).", "known_errors": "The search can miss a lower path or minimum. A second one, with other random starts and twice the effort, moved 5 of 58 random cases' barriers by over 0.1 eV: one down by 0.4 eV (53%), and four up by 8 to 14%. Another learned potential led DFT to a barrier over 0.1 eV lower in 2 of 27 (by 4 to 5%), and to such a deeper minimum in 1 of 28 (by 7% of its binding). Cells about twice as large moved 10 barriers by 0.05 eV on average (1.5% of their mean, but 45% of the smallest), and their binding energies by up to 7%, though the cases that depend most on the k-mesh weren't among them. In 4 cases VASP, on the same structures, differed by up to 0.02 eV in the barrier (at most 8%) and up to 0.13 eV in the binding energy (29% of that one).", "definitions": "A minimum counts if the guest has pulled none of the sheet's atoms from its place and lies within 3.4 Å of the defect's axis, or else only where no other was found. A landing is the lowest such one that an atom dropped from that side relaxed into, which can lie within the sheet, or at which the proposed paths stopped at over 2.3 Å from the middle on that side, if the way from there has the same top. A barrier is the path's top over that landing, so it leaves out the energy to get away again afterwards. The binding energy is the free atom's and the empty sheet's, less that of the deepest minimum that counts, which needn't lie on the path. A height is over the sheet's middle plane, as that lies about the atom. The solid metal is hcp Hf.", "doubts": ["Some of these results are doubtful; see the notes after them."], "empty_sheet": {"cell": "Mo21O1Te41", "unstrained_lattice_constant_A": 3.54, "faces_are_alike": false, "widest_straight_channel_radius_to_the_nuclei_A": 1.92, "cell_moment_muB": {"r²SCAN+rVV10": 0.0, "HSE06+rVV10": 0.0, "rev-vdW-DF2": 0.0, "RPBE": 0.0}, "highest_filled_and_lowest_empty_level_from_the_upper_vacuum_eV": {"r²SCAN+rVV10": [-5.13, -4.0], "HSE06+rVV10": [-5.37, -3.89]}, "about": "This is the lowest form that was found from starts near the plain cut. One whose atoms have hopped to other sites could be lower.", "largest_move_as_the_opening_relaxed_A": 0.35}, "free_atom_moment_muB": {"r²SCAN+rVV10": 2.0, "HSE06+rVV10": 2.0, "rev-vdW-DF2": 2.0, "RPBE": 2.0}, "outcome": "On the way from below the atom meets a trap, out of which it has to climb about 0.7 eV in r²SCAN+rVV10, more than the barrier from that side. In r²SCAN+rVV10 the cell's moment is 0 μB at the upper landing and 2 at the top, so the barrier assumes that the spin changes freely on the way.", "energies": {"barrier_from_above_eV": {"r²SCAN+rVV10": 4.1, "HSE06+rVV10": 4.45, "rev-vdW-DF2": 3.95, "RPBE": 3.8}, "barrier_from_below_eV": {"r²SCAN+rVV10": 0.28, "HSE06+rVV10": 0.22, "rev-vdW-DF2": 0.11, "RPBE": 0.21}, "binding_energy_eV": {"r²SCAN+rVV10": 6.11, "HSE06+rVV10": 6.63, "rev-vdW-DF2": 5.76, "RPBE": 4.97}, "top_over_the_free_atom_eV": {"r²SCAN+rVV10": -2.01, "HSE06+rVV10": -2.18, "rev-vdW-DF2": -1.81, "RPBE": -1.18}, "deepest_minimum_over_the_solid_metal_eV": {"r²SCAN+rVV10": 0.58}, "top_over_the_solid_metal_eV": {"r²SCAN+rVV10": 4.68}, "deepest_minimum_over_an_adatom_on_the_perfect_sheet_eV": {"r²SCAN+rVV10": -3.96, "HSE06+rVV10": -4.42, "rev-vdW-DF2": -3.91, "RPBE": -3.68}, "top_over_an_adatom_on_the_perfect_sheet_eV": {"r²SCAN+rVV10": 0.14, "HSE06+rVV10": 0.03, "rev-vdW-DF2": 0.04, "RPBE": 0.12}}, "agreement": {"barrier_from_above": "The 4 functionals span 0.65 eV (16% of r²SCAN+rVV10's value), and agree on the sign.", "binding_energy": "The 4 functionals span 1.66 eV (27% of r²SCAN+rVV10's value), and agree on the sign.", "top_over_the_free_atom": "The 4 functionals span 1.00 eV (50% of r²SCAN+rVV10's value), and agree on the sign."}, "rates": {"about": "log₁₀ of the passages a second of an atom at the upper landing, by Arrhenius's law with an assumed, and not calculated, attempt frequency of 10¹³ per second. It leaves out getting away on the far side, and the atom's leaving by easier ways.", "at_100_C": {"r²SCAN+rVV10": -42.4, "HSE06+rVV10": -47.1, "rev-vdW-DF2": -40.3, "RPBE": -38.3, "spread_in_decades": 8.8}, "at_400_C": {"r²SCAN+rVV10": -17.7, "HSE06+rVV10": -20.3, "rev-vdW-DF2": -16.6, "RPBE": -15.5, "spread_in_decades": 4.9}}, "landing_from_above": {"height_A": 1.27, "nearest_neighbours_A": {"O": [1.86], "Mo": [2.73, 2.73, 3.23], "Te": [2.96, 2.97, 2.97]}, "guest_hirshfeld_moment_muB": 0.0, "guest_bader_charge_e": 1.75, "sheet_bonds_opened": ["Mo–O from 2.06 to 3.78 Å", "Mo–O from 2.06 to 3.77 Å"], "largest_move_of_a_sheet_atom_A": 1.5, "cell_moment_muB": {"r²SCAN+rVV10": 0.0, "HSE06+rVV10": 0.0, "rev-vdW-DF2": 0.0, "RPBE": 0.0}, "highest_filled_and_lowest_empty_level_from_the_upper_vacuum_eV": {"r²SCAN+rVV10": [-4.92, -4.01], "HSE06+rVV10": [-5.16, -3.9]}}, "landing_from_below": {"height_A": -3.57, "nearest_neighbours_A": {"Te": [2.77, 2.78, 2.81]}, "guest_hirshfeld_moment_muB": 1.91, "guest_bader_charge_e": 0.91, "largest_move_of_a_sheet_atom_A": 0.2, "cell_moment_muB": {"r²SCAN+rVV10": 4.0, "HSE06+rVV10": 4.0, "rev-vdW-DF2": 4.0, "RPBE": 4.0}, "highest_filled_and_lowest_empty_level_from_the_upper_vacuum_eV": {"r²SCAN+rVV10": [-4.51, -4.04], "HSE06+rVV10": [-4.87, -3.94]}}, "top_of_the_path": {"height_A": -3.05, "nearest_neighbours_A": {"Te": [2.64, 2.68, 2.69], "Mo": [2.98]}, "guest_hirshfeld_moment_muB": 0.16, "guest_bader_charge_e": 1.19, "largest_move_of_a_sheet_atom_A": 0.52, "cell_moment_muB": {"r²SCAN+rVV10": 2.0, "HSE06+rVV10": 2.0, "rev-vdW-DF2": 2.0, "RPBE": 2.0}, "about_the_moments": "On the finer k-mesh r²SCAN+rVV10 gives the cell 4.0 μB, so these moments, and the splitting of any levels, come partly from the coarser one.", "highest_filled_and_lowest_empty_level_from_the_upper_vacuum_eV": {"r²SCAN+rVV10": [-4.52, -4.17], "HSE06+rVV10": [-4.79, -4.1]}, "energy_of_bending_the_sheet_alone_eV": 1.19}, "path": {"about": "From above to below, in r²SCAN+rVV10, without the finer mesh. Energies count from the landing from above, and the images' include the smearing's entropy.", "steps": [{"minimum_eV": 0.0, "height_A": 1.27, "nearest_neighbours_A": {"O": [1.86], "Mo": [2.73, 2.73, 3.23], "Te": [2.96, 2.97, 2.97]}}, {"hop": "not climbed, as it looked far lower than the highest"}, {"minimum_eV": 0.55, "height_A": 1.17, "nearest_neighbours_A": {"O": [2.06], "Mo": [2.67, 2.95, 3.12], "Te": [2.72, 2.84, 2.9, 3.03]}}, {"hop": "not climbed, as it looked far lower than the highest"}, {"minimum_eV": 0.25, "height_A": 0.23, "nearest_neighbours_A": {"O": [2.21], "Mo": [2.64, 2.8, 2.91], "Te": [2.75, 2.75, 3.02, 3.18]}}, {"hop": "climbed", "top_eV": 1.51, "images_height_A": [0.23, 0.06, -0.14, -0.35, -0.57], "images_eV": [0.25, 0.43, 0.92, 1.51, 1.08], "images_cell_moment_muB": [0.0, 0.0, 0.0, 0.0, 0.0]}, {"minimum_eV": 1.08, "height_A": -0.57, "nearest_neighbours_A": {"O": [2.25], "Mo": [2.72, 2.73, 2.79], "Te": [2.77, 2.78, 2.88, 2.92, 3.21, 3.26]}}, {"hop": "climbed", "top_eV": 4.09, "images_height_A": [-0.57, -1.19, -2.04, -2.21, -2.27, -2.56, -3.05, -3.57], "images_eV": [1.08, 2.23, 2.13, 1.6, 1.59, 3.74, 4.09, 3.79], "images_cell_moment_muB": [0.0, 0.0, 0.0, 0.0, 2.0, 2.0, 2.0, 4.0], "its_dips_relaxed": [{"minimum_eV": 1.49, "height_A": -2.26, "nearest_neighbours_A": {"Te": [2.62, 3.06, 3.06], "Mo": [2.79, 2.79, 3.11]}}]}, {"minimum_eV": 3.79, "height_A": -3.57, "nearest_neighbours_A": {"Te": [2.77, 2.78, 2.81]}}], "crosses_this_far_from_the_axis_A": 1.9}, "structures": {"about": "Cartesian positions in Å, from r²SCAN+rVV10, of the guest and of 24 of the sheet's atoms about its way.", "cell": [[15.928, 3.065, 0.0], [-10.619, 12.261, 0.0], [0.0, 0.0, 18.0]], "empty": ["Mo -1.58 0.92 -0.10", "O 0.00 0.00 0.85", "Te 0.00 0.00 -2.14", "Mo -3.54 4.06 0.02", "Te -1.72 2.95 1.76", "Te -1.78 3.04 -1.80", "Mo 3.52 -2.03 -0.02", "Mo 1.58 0.91 -0.10", "Te 3.41 0.01 1.76", "Te 3.52 0.02 -1.80", "Mo 0.00 4.06 -0.02", "Te 1.72 2.94 1.76", "Te 1.78 3.03 -1.80", "Mo -3.52 -2.03 -0.02", "Te -1.69 -2.96 1.76", "Te -1.75 -3.06 -1.80", "Mo -5.28 1.04 0.02", "Te -3.40 0.02 1.76", "Te -3.52 0.02 -1.80", "Te -5.29 3.06 1.84", "Te -5.32 3.07 -1.77", "Mo 0.00 -1.82 -0.10", "Te 1.69 -2.96 1.76", "Te 1.74 -3.06 -1.80"], "landing_from_above": ["Hf 0.00 0.80 1.51", "Mo -2.12 1.30 -0.14", "O 0.01 -1.00 1.98", "Te 0.00 0.08 -1.37", "Mo -3.45 4.18 -0.05", "Te -1.78 3.14 1.85", "Te -1.79 3.18 -1.98", "Mo 3.49 -1.99 0.03", "Mo 2.12 1.30 -0.14", "Te 3.52 0.03 1.80", "Te 3.60 -0.05 -1.92", "Mo 0.00 4.01 -0.05", "Te 1.78 3.15 1.85", "Te 1.78 3.19 -1.98", "Mo -3.50 -2.01 0.03", "Te -1.87 -3.16 1.90", "Te -1.70 -3.02 -1.71", "Mo -5.34 0.91 -0.04", "Te -3.53 0.03 1.80", "Te -3.61 -0.06 -1.91", "Te -5.29 3.05 1.67", "Te -5.29 3.05 -1.77", "Mo 0.00 -2.19 0.26", "Te 1.87 -3.16 1.90", "Te 1.70 -3.02 -1.72"], "landing_from_below": ["Hf -1.97 1.14 -3.69", "Mo -1.45 0.85 -0.17", "O 0.08 -0.04 0.82", "Te 0.13 -0.08 -2.27", "Mo -3.66 4.13 0.03", "Te -1.76 2.93 1.67", "Te -1.82 3.11 -1.74", "Mo 3.53 -2.03 -0.02", "Mo 1.64 0.90 -0.12", "Te 3.43 0.01 1.76", "Te 3.58 0.01 -1.81", "Mo 0.04 4.08 -0.03", "Te 1.71 2.91 1.75", "Te 1.79 3.03 -1.82", "Mo -3.51 -2.08 -0.03", "Te -1.67 -2.95 1.75", "Te -1.73 -3.08 -1.82", "Mo -5.39 1.10 0.03", "Te -3.40 0.06 1.67", "Te -3.59 0.03 -1.74", "Te -5.33 3.08 1.87", "Te -5.37 3.10 -1.79", "Mo 0.03 -1.86 -0.12", "Te 1.70 -2.96 1.76", "Te 1.77 -3.10 -1.80"], "top_of_the_path": ["Hf -1.79 1.04 -3.34", "Mo -1.45 0.85 -0.38", "O 0.03 -0.02 0.72", "Te 0.36 -0.21 -2.45", "Mo -3.67 4.15 0.02", "Te -1.74 2.88 1.56", "Te -1.84 3.28 -1.85", "Mo 3.54 -2.03 0.01", "Mo 1.63 0.92 -0.13", "Te 3.42 0.03 1.77", "Te 3.61 0.02 -1.77", "Mo 0.07 4.09 -0.05", "Te 1.70 2.92 1.75", "Te 1.82 3.03 -1.84", "Mo -3.50 -2.10 -0.05", "Te -1.68 -2.95 1.75", "Te -1.72 -3.10 -1.83", "Mo -5.41 1.10 0.03", "Te -3.35 0.07 1.56", "Te -3.75 -0.04 -1.85", "Te -5.32 3.08 1.87", "Te -5.39 3.11 -1.78", "Mo 0.02 -1.88 -0.12", "Te 1.69 -2.96 1.77", "Te 1.79 -3.13 -1.77"]}, "notes_on_the_results": {"doubts": ["The top is a crossing of two electronic states, and not a smooth saddle. Other functionals would put that crossing elsewhere, so their single points there are probably too low.", "At the landing from above the guest has pulled one of the sheet's atoms from its place, so the opening has changed."]}, "run_times": ["relaxation with r²SCAN+rVV10 in our DFT code (3 atoms): 9 s on 8 vCPUs (AMD EPYC).", "starting structures, relaxed by the learned potential PET-MAD-S 1.6 (63 atoms): 37 s on 4 vCPUs (AMD EPYC).", "r²SCAN+rVV10 relaxations in our DFT code, with searches for lower electronic states, 16 runs (63 to 64 atoms): 151 to 4,070 s each on 16 vCPUs (AMD EPYC, AMD EPYC 9755, Intel Xeon).", "a search for resting places and paths, by the learned potential PET-MAD-S 1.6 (64 atoms): 1,335 s on 8 vCPUs (AMD EPYC).", "r²SCAN+rVV10 climbing elastic band in our DFT code, with a search for lower electronic states at its top, 2 runs (64 atoms): 2,677 to 12,502 s each on 16 vCPUs (Intel Xeon).", "single points in our DFT code, with searches for lower electronic states, by r²SCAN+rVV10, rev-vdW-DF2, RPBE, 5 runs (1 to 64 atoms): 83 to 6,792 s each on 16 vCPUs (AMD EPYC, AMD EPYC 9755, Intel Xeon).", "HSE06+rVV10 single point in our DFT code, started from r²SCAN+rVV10's, with searches for lower electronic states, 3 runs (64 atoms): 86 to 194 s each on one H100.", "single points in our DFT code, with searches for lower electronic states, by r²SCAN+rVV10 (63 atoms): 365 s on 16 vCPUs (Intel Xeon).", "HSE06+rVV10 single point in our DFT code, started from r²SCAN+rVV10's, with searches for lower electronic states, 2 runs (1 to 63 atoms): 14 to 50 s each on one H200.", "r²SCAN+rVV10 relaxation of the solid metal in our DFT code (2 atoms): 25 s on 8 vCPUs (AMD EPYC)."]}